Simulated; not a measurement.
{"formula": "ScMgPd", "space_group": "I4mm", "property": "plasma frequency and Fermi velocity", "method": {"name": "r²SCAN", "program": "The DFT code and BoltzTraP2 26.3.1", "known_error": "In our tests on 28 metals, its plasma frequencies missed the measured ones by 13% in the median and were mostly too high, most of all in the magnets Fe and FeSn, at 1.7 and 2.6 times the measured."}, "notes": ["BoltzTraP2 interpolated the bands from 338 irreducible k-points. The sums over the Fermi surface are at 300 K, without spin–orbit coupling. The plasma frequency is Drude's, unscreened. All electrons are taken to have one mean free path λ, which isn't calculated. Correlations that make electrons heavier are left out."], "caution": "The crystal's structure or ground state is in some doubt; see the notes after the results.", "structure": {"cell": {"a": 3.397, "c": 9.864}, "sites": [["Sc", "2a", 0, 0, 0], ["Mg", "2a", 0, 0, 0.2961], ["Pd", "2a", 0, 0, 0.6422]], "relaxed_in": "r²SCAN", "starting_structure": "a calculated one from the Alexandria database"}, "values": {"plasma_frequency_eV": 3.68, "rms_fermi_velocity_1e5_m_per_s": 5.36, "resistivity_times_mean_free_path_1e-16_ohm_m2": 20.7, "lowest_plasma_frequency_eV": 2.16, "highest_plasma_frequency_eV": 4.24, "resistivity_times_mean_free_path_along_best_axis_1e-16_ohm_m2": 16.0, "resistivity_times_mean_free_path_along_worst_axis_1e-16_ohm_m2": 51.1}, "ground_state": {"method": "r²SCAN", "program": "dft", "energy_above_hull_meV_per_atom": 49, "magnetic_order": "none"}, "notes_on_the_results": {"notes": ["The plasma frequency is 4.24 eV in the ab plane and 2.16 along c, with a root mean square of 3.68. On their own k-mesh, these sums have 0.34 states per eV and atom at the Fermi level.", "The resistivity times λ is 16.0 × 10⁻¹⁶ Ω m² in the ab plane and 51.1 along c, with a harmonic mean of 20.7.", "The remaining notes are on the crystal's structure and ground state.", "Another structure of this formula, one built by analogy with a form of ScPdZn, in space group Cmcm, lies 47 meV per atom below the crystal."]}, "run_times": {"this_property": ["r²SCAN single point with band energies, 3 runs (3 atoms, 800 k-points): from 7 s (bands at 117 k-points) to 20 s (bands at 338 k-points) on 4 vCPUs (Intel Xeon), summing to 40 s.", "BoltzTraP2, band interpolation and Boltzmann transport, 2 runs (3 atoms, 3 bands): 6 s (117 irreducible k-points) and 6 s (338 irreducible k-points) on 4 vCPUs (AMD EPYC).", "Together these used 3.5 vCPU-minutes."]}}